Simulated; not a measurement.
{"formula": "YF3", "space_group": "P6_3/m", "property": "point defect", "of": {"defect": "interstitial F"}, "method": {"name": "HSE06 supercell at one k-point, with the atoms held where r²SCAN left them after a search in PBEsol, and corrected for its size", "program": "VASP 6.6.1, with our DFT code for the band gap and the permittivities, and pydefect 0.10.1 for the correction"}, "notes": ["Charges from +1 to −1 were calculated, in a supercell of 72 atoms whose images lie 10.2 Å apart. There, at one mean-value k-point, away from Γ, VASP relaxed eleven defect structures with PBEsol, and then, with r²SCAN, the best at each charge that the defect held. A relaxation stops, often at its first step in the second functional, once it is predicted to gain under 4 meV more in the first or 8 meV in the second, and that gain is counted. One that runs out of steps may have up to 50 meV left. The size correction (after Kumagai and Oba) uses a static permittivity of 6.4 to 9.0 by axis.", "Each charge's spin was chosen at a k-point that splits degenerate levels, and in PBEsol unless another came close there, so a higher one may be the true one. Only the nearest neighbours are listed, so longer bonds may be left out.", "The remaining notes are on the crystal's structure and ground state.", "The gap of a halide in r²SCAN is typically 25 to 35% too narrow, by our tests."], "caution": "Some of these results are doubtful; see the notes after them.", "values": {"host_band_gap_eV": 10.43, "stable_charges": [1, 0, -1], "transition_levels": [{"charges": "+1/0", "above_valence_band_eV": 1.06, "below_conduction_band_eV": 9.37}, {"charges": "0/-1", "above_valence_band_eV": 4.18, "below_conduction_band_eV": 6.25}]}, "structure": {"cell": {"a": 5.872, "c": 3.576}, "sites": [["Y", "2c", "1/3", "2/3", 0.25], ["F", "6h", 0.4053, 0.0855, 0.25]], "relaxed_in": "r²SCAN", "starting_structure": "a calculated one from the Open Quantum Materials Database"}, "ground_state": {"method": "r²SCAN", "program": "our DFT code", "energy_above_hull_meV_per_atom": 18, "magnetic_order": "none"}, "notes_on_the_results": {"notes": ["VASP then ran HSE06 on three of the defect's structures and on the perfect cell, with the atoms held. Those are the states that were stable in r²SCAN or might become so, and the hybrid hasn't tested any other charge. The valence-band top is the perfect cell's highest level, moved by r²SCAN's step from its k-point to the true top, and the gap of 10.4 eV is HSE06's by our DFT code.", "As the Fermi level rises through the gap, the defect's charge goes from +1 to 0, then −1. (+1/0) lies 1.06 eV above the valence-band top and 9.37 eV below the conduction-band bottom. (0/−1) lies 4.18 eV above the valence-band top and 6.25 eV below the conduction-band bottom.", "Counting from the valence-band top, the study from r²SCAN's energies, in the same gap, has (+1/0) at 1.34 eV; (0/−1) at 4.22 eV.", "At a charge of −1, it has 1 Y at 2.05 Å and 4 F at 2.28 to 2.36 Å. At a charge of 0, with one unpaired electron and 83% of the atoms' spin on one F, it has 4 F at 2.09 to 2.53 Å. At a charge of +1, it has 2 F at 1.65 to 1.74 Å.", "At a charge of +1, HSE06 leaves a force of 0.8 eV/Å, net of any in the perfect cell, on an atom, so that state might gain up to some tenths of an eV by relaxing.", "In the study in r²SCAN, the last hole at a charge of +1 is bound hardly more deeply, if at all, than one that traps itself in the perfect crystal, which gains 1.77 eV with its self-interaction avoided. So it may belong or pass to the host, and that charge may not be stable. HSE06 often makes so wide a gap too narrow, by a few tenths of an eV or, in the widest, by over 2 eV, so levels may lie further from one edge or both than is given, and one just inside the true gap may be missed.", "The remaining notes are on the crystal's structure and ground state.", "The crystal lies 18 meV per atom above another structure of this formula, a measured one (COD 4124705) in space group Pnma."], "on_the_method": {"known_error": "This sort of defect wasn't checked systematically, but donors' levels deeper than 0.1 eV were 0.3 eV from measured ones on average, and anion vacancies' 0.5 eV."}}, "run_times": {"this_property": ["Our DFT code, r²SCAN single point (8 atoms, 112 k-points): 5 s on 4 vCPUs (AMD EPYC).", "Our DFT code, HSE06 single point with band energies (8 atoms, 96 k-points, bands at 1 k-point): 14 s on 16 vCPUs (AMD EPYC).", "Our DFT code, r²SCAN single point with band energies (8 atoms, 200 k-points, bands at 4 k-points): 6 s on 4 vCPUs (AMD EPYC).", "Our DFT code, r²SCAN DFPT Γ-point phonons, permittivity and Born charges with their ground state (8 atoms, 112 k-points, further k-points of its own for the field's response): 13 s on 16 vCPUs (AMD EPYC).", "pydefect, finite-size charge corrections, 14 runs: 2 to 3 s each on 4 vCPUs, summing to 40 s.", "Its runs, timed or not, include those on the perfect crystal, and the semilocal search for the defect's structures."]}}